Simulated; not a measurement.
{"formula": "Yb4As3", "space_group": "I-43d", "property": "orbital make-up of the electronic states", "method": {"name": "r²SCAN+rVV10, with Löwdin's projections of the states", "program": "our DFT code", "known_error": "In our tests on 61 crystals, our DFT code and VASP agreed within 0.05 eV on a centre and 1 point on a share nine times in ten, but another choice of orbitals often changes a share by 10 to 60% of itself, and typically moves a centre by 0.1 eV, or by 0.3 for an early metal's d and 0.7 for a metal's p."}, "notes": ["Our DFT code projects the states on free atoms' orbitals, made orthogonal by Löwdin's method, and our own script averages over energy, so counts and shares are approximate.", "A shell's centre is the mean energy of the middle 80% of its filled states, over all its element's atoms, and its marks are the means around their 10% and 90% points. Its count includes its share of the bonds, so a formally empty shell has one too.", "Energies are from the Fermi level, and states are counted down to −12 eV, or −17 for Yb 5d, As 4s and As 4p. A shell may have gaps between its marks, so its centre is a mean and needn't be a level. Weight in a distant band can pull a mark far out, and the centre too.", "Densities of states are of both spins, and are converged to about 5%, except beside narrow peaks and in dips. Those at the Fermi level are averaged over about 0.1 eV, so beside a steep edge they take in its tail.", "Most metals' empty p shells aren't projected on, so their neighbours' counts and shares take in part of that weight.", "The d shell of Yb is wide enough to take in part of the neighbours' states, so its weight in the filled states and at the Fermi level can be too high.", "These states are calculated without spin–orbit coupling, which would split Yb 4f.", "The remaining notes are on the crystal's structure and ground state.", "r²SCAN binds trivalent Yb too weakly, by about 0.6 eV for each Yb atom beyond its usual error, and divalent YbCl₂ by 0.4, in our tests against measurement."], "caution": "The crystal's structure or ground state is in some doubt; see the notes after the results.", "values": {"filled_shells": {"Yb 5d": {"electrons_per_atom": 1.7, "centre_eV": null, "lower_mark_eV": null, "upper_mark_eV": -1.2}, "Yb 4f": {"electrons_per_atom": 13.7, "centre_eV": -0.48, "lower_mark_eV": -0.7, "upper_mark_eV": -0.2}, "As 4s": {"electrons_per_atom": 1.3, "centre_eV": -10.74, "lower_mark_eV": -11.2, "upper_mark_eV": -9.6}, "As 4p": {"electrons_per_atom": 3.8, "centre_eV": -2.67, "lower_mark_eV": -4.2, "upper_mark_eV": -1.6}}, "states_at_the_fermi_level_per_eV_per_atom": null, "mean_states_per_eV_per_atom_in_ranges_from_the_fermi_level": {"−1.5 to 0 eV": 5.26, "−0.3 to 0 eV": 4.98, "0 to 0.3 eV": 0.49, "0 to 1.5 eV": 0.48}, "shares_at_the_fermi_level_percent": {"Yb 4f": 95, "Yb 5d": 3, "As 4p": 2}, "states_at_the_fermi_level_per_eV_per_atom_of_its_element": null}, "structure": {"cell": {"a": 8.698}, "sites": [["Yb", "16c", 0.0684, 0.0684, 0.0684], ["As", "12a", 0.375, 0, 0.25]], "relaxed_in": "r²SCAN+rVV10", "starting_structure": "a calculated one from the Materials Project"}, "ground_state": {"method": "r²SCAN+rVV10", "program": "our DFT code", "energy_above_hull_meV_per_atom": 0, "magnetic_order": "ferromagnetic", "kind_of_order_is_decided_in_this_method": false}, "notes_on_the_results": {"notes": ["Part of Yb 5d lies far down, among the s bands, which pull its lower mark down to −10.7 eV, and can pull its centre too, which comes out at −4.07 eV, so neither is given as a value.", "No value is given for the states at the Fermi level, since the states vary too steeply with energy there for an average to describe them.", "Within 1.5 eV of the Fermi level the density of states, per eV and atom and averaged over about 0.1 eV, is highest (18.10) at −0.55 eV. It stays above half of that from −0.68 to −0.28 eV. Unaveraged, it is under 0.002, as in a gap or a very light band, from about +0.35 to +0.80 eV.", "The remaining notes are on the crystal's structure and ground state.", "The magnetic order is undecided, since the lowest states are too close to rank with confidence. DFT often gives a metal weak moments that the real one lacks, so this one's may not be real.", "r²SCAN puts ytterbium's filled 4f states too high, which often closes a gap, and then makes its magnetic order unreliable. In that functional the crystal's electrons nearly fill whole bands, so the real one may well be a semiconductor.", "Spin–orbit coupling takes the ground state's largest spin moment from 0.24 to 0.13 μB.", "Its moment on Yb probably comes from its 4f states lying too high, since divalent Yb has none."]}, "run_times": {"this_property": ["Our DFT code, r²SCAN+rVV10 single point with density of states (14 atoms, 6×6×6 k-mesh, 11×11×11 k-mesh for the density of states, spin-polarised): 12 min on 16 vCPUs (AMD EPYC)."]}}